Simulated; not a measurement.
{"material": "amorphous Al₁O₁.₀₉N₀.₂₇ on Si₃Ge", "family": "amorphous insulators on silicon, germanium and other cubic channels", "design": {"channel": "Si3Ge", "host": "Al", "guest": null, "share": 0.3, "nitrogen": 0.2}, "what": "one periodic stack of amorphous Al₁O₁.₀₉N₀.₂₇ and Si₃Ge(001), with two interfaces", "formula": "Al62Ge24N20O79Si64", "method": "A stack is periodic, with two abrupt interfaces on Si₃Ge(001), and has no native oxide, interlayer, hydrogen or fixed charge. The insulator has just enough extra anions to take the electrons of the faces' cut bonds. The channel is an unstrained, ordered cell of eight atoms, and not a random alloy. The insulator was melted and quenched between the faces by the learned potential PET-MAD, with every mass set to 25 u, under restraints that keep the channel whole, its back bonds free of anions, the anions apart and the film unpolarised. Then r²SCAN relaxed it for up to about eight steps at one k-point, with the channel's inner planes held, and lined up the two sides by the potentials at their atoms. The insulator's edges are medians over 6 cells of the glass alone, which PET-MAD quenched and r²SCAN relaxed. They are from PBE0 with 1/ε∞ of exact exchange, in one snapshot of PET-MAD's zero-point and 300 K vibrations. The channel's edges are HSE06's at r²SCAN's lattice, with the valence edge raised as spin–orbit coupling raises r²SCAN's. The code is our DFT code, but for the channel's lattice and spin–orbit shift and the glass's ε∞, which are VASP's.", "check_against_measurements": {"summary": "This method failed its check, against internal photoemission from one group on 12 channels and photoemission from seven groups on silicon. Between channels, a change in the insulator's conduction edge over the channel's valence edge was 0.68 eV off (root mean square), where 0.5 was allowed and predicting no change gives 0.70. A change of insulator was 0.69 eV off for electrons, against 0.64, and 0.87 for holes, against 0.92. Without silica, both were about twice as far off as predicting no change. Against internal photoemission, the conduction edges of insulators other than silica lay 0.5 eV too low on silicon, on average, and 0.5 eV too high on germanium. Barriers for holes were 0.7 eV too high on average, and Al₂O₃'s and HfO₂'s on silicon 0.9 to 2.3 eV too high. Nine of the alloy channels weren't compared, SiGe among them. The channel's gap, which the barrier for electrons subtracts, is unchecked, as are the density, the permittivity and the bonds.", "properties": {}}, "caveats": ["The potential feels no long-range field, and it sets where the ions near the interface end up, and so the interface's dipole. Melting eight pairs again in r²SCAN moved their mean barriers by up to 0.7 eV, and the standard errors leave that out.", "A stack has a gap if r²SCAN gives it over 0.3 eV at its one k-point. The others are averaged in, and the mean is unsound if they are the majority.", "By our own rule, a cell is partly crystallised if its cations' strongest Bragg peak is over half a perfect crystal's. Glassy ones have 0.15 to 0.4 of it, and some lie between.", "The hybrid's gaps of these glasses can miss those of real films by about 2 eV either way. Silica's is 9.9 eV against a measured 8.9 (Afanas'ev and Stesmans, 2000)."], "against_photoemission": "This very pair wasn't compared. In the check's Al₂O₃ on Si, the insulator's conduction edge over the channel's valence edge is 1.37 eV below the median of 4 series of measurements (whose values span 0.6 eV), and the barrier for holes is 1.87 eV above the median of 6 series of measurements (whose values span 1.0 eV). Nitrogen moves the valence edge, and this design may miss by another amount.", "this_stack": {"electron_barrier_ev": null, "hole_barrier_ev": null, "r2scan_gap_at_one_k_point_ev": 0.841}, "mean_of_all_stacks": {"electron_barrier_ev": null, "hole_barrier_ev": null, "percent_with_a_gap": 70.0}, "partly_crystallised": false, "strongest_bragg_peak_of_the_cations": 0.189, "mean_atom_of_the_channel_faces": {"bonds_to_insulator_anions": 2.0, "bonds_to_insulator_cations": 0.25, "bonds_along_the_face": 0.0, "share_with_under_four_bonds": 0.0}, "largest_force_left_ev_angstrom": 0.093, "quench_ps": 13.8, "structure_from_learned_potential": {"lattice_angstrom": [[10.99, 0.0, 0.0], [0.0, 10.99, 0.0], [0.0, 0.0, 31.187]], "sites_fractional": [["Si", 0.0202, 0.0054, 0.4436], ["Si", 0.2278, 0.2135, 0.4428], ["Si", 0.9754, 0.5086, 0.4435], ["Si", 0.2917, 0.782, 0.439], ["Si", 0.4837, 0.0076, 0.4305], ["Si", 0.8076, 0.2668, 0.4516], ["Si", 0.5266, 0.521, 0.4406], ["Si", 0.704, 0.7496, 0.4491], ["Ge", 0.1242, 0.382, 0.4041], ["Si", 0.3638, 0.1342, 0.3902], ["Ge", 0.1263, 0.8673, 0.3983], ["Si", 0.3867, 0.6291, 0.3967], ["Ge", 0.6384, 0.3644, 0.4044], ["Si", 0.8875, 0.125, 0.4004], ["Ge", 0.6231, 0.8806, 0.3953], ["Si", 0.8633, 0.644, 0.4015], ["Si", 0.0047, 0.2539, 0.3549], ["Ge", 0.2446, 0.9968, 0.3505], ["Si", 0.9965, 0.7485, 0.354], ["Ge", 0.2522, 0.5012, 0.3551], ["Si", 0.5043, 0.2559, 0.3536], ["Ge", 0.7573, 0.0065, 0.3537], ["Si", 0.5022, 0.7523, 0.351], ["Ge", 0.7513, 0.5019, 0.3554], ["Si", 0.1236, 0.1264, 0.3083], ["Si", 0.3764, 0.3736, 0.3083], ["Si", 0.1236, 0.6264, 0.3083], ["Si", 0.3764, 0.8736, 0.3083], ["Si", 0.6236, 0.1264, 0.3083], ["Si", 0.8764, 0.3736, 0.3083], ["Si", 0.6236, 0.6264, 0.3083], ["Si", 0.8764, 0.8736, 0.3083], ["Si", 0.9986, 0.0014, 0.2653], ["Si", 0.2514, 0.2486, 0.2653], ["Si", 0.9986, 0.5014, 0.2653], ["Si", 0.2514, 0.7486, 0.2653], ["Si", 0.4986, 0.0014, 0.2653], ["Si", 0.7514, 0.2486, 0.2653], ["Si", 0.4986, 0.5014, 0.2653], ["Si", 0.7514, 0.7486, 0.2653], ["Ge", 0.1236, 0.3736, 0.2212], ["Si", 0.3764, 0.1264, 0.2212], ["Ge", 0.1236, 0.8736, 0.2212], ["Si", 0.3764, 0.6264, 0.2212], ["Ge", 0.6236, 0.3736, 0.2212], ["Si", 0.8764, 0.1264, 0.2212], ["Ge", 0.6236, 0.8736, 0.2212], ["Si", 0.8764, 0.6264, 0.2212], ["Si", 0.9986, 0.2486, 0.1762], ["Ge", 0.2514, 0.0014, 0.1762], ["Si", 0.9986, 0.7486, 0.1762], ["Ge", 0.2514, 0.5014, 0.1762], ["Si", 0.4986, 0.2486, 0.1762], ["Ge", 0.7514, 0.0014, 0.1762], ["Si", 0.4986, 0.7486, 0.1762], ["Ge", 0.7514, 0.5014, 0.1762], ["Si", 0.1236, 0.1264, 0.1322], ["Si", 0.3764, 0.3736, 0.1322], ["Si", 0.1236, 0.6264, 0.1322], ["Si", 0.3764, 0.8736, 0.1322], ["Si", 0.6236, 0.1264, 0.1322], ["Si", 0.8764, 0.3736, 0.1322], ["Si", 0.6236, 0.6264, 0.1322], ["Si", 0.8764, 0.8736, 0.1322], ["Si", 0.001, 0.9994, 0.09], ["Si", 0.2575, 0.2413, 0.0899], ["Si", 0.0006, 0.5014, 0.0888], ["Si", 0.2554, 0.7471, 0.0878], ["Si", 0.4982, 0.0019, 0.086], ["Si", 0.7516, 0.2488, 0.0893], ["Si", 0.4984, 0.5052, 0.0902], ["Si", 0.7499, 0.7495, 0.0883], ["Ge", 0.1253, 0.3633, 0.049], ["Si", 0.3756, 0.1268, 0.0399], ["Ge", 0.1256, 0.8718, 0.046], ["Si", 0.3869, 0.6303, 0.0429], ["Ge", 0.6263, 0.3813, 0.0483], ["Si", 0.8787, 0.1256, 0.047], ["Ge", 0.6233, 0.8724, 0.0421], ["Si", 0.8846, 0.6334, 0.045], ["Si", 0.0095, 0.2376, 0.0029], ["Ge", 0.2124, 0.0198, 0.996], ["Si", 0.999, 0.7608, 0.999], ["Ge", 0.2823, 0.4638, 0.0076], ["Si", 0.499, 0.2722, 0.0022], ["Ge", 0.7826, 0.9773, 0.0004], ["Si", 0.513, 0.7434, 0.993], ["Ge", 0.7462, 0.5179, 0.0015], ["Al", 0.2454, 0.356, 0.6496], ["O", 0.2386, 0.7442, 0.7991], ["N", 0.048, 0.1097, 0.5574], ["Al", 0.2166, 0.1635, 0.8314], ["Al", 0.6995, 0.8324, 0.6826], ["Al", 0.6489, 0.5893, 0.9266], ["O", 0.4672, 0.6239, 0.6288], ["Al", 0.7009, 0.0672, 0.8392], ["O", 0.8569, 0.945, 0.5725], ["O", 0.0438, 0.8058, 0.558], ["O", 0.0997, 0.4328, 0.6462], ["Al", 0.5661, 0.8972, 0.777], ["O", 0.6332, 0.1589, 0.8767], ["Al", 0.7741, 0.6601, 0.6045], ["O", 0.828, 0.2152, 0.5008], ["O", 0.2358, 0.9543, 0.5375], ["O", 0.3886, 0.1295, 0.8392], ["O", 0.4245, 0.8858, 0.6061], ["Al", 0.8674, 0.9613, 0.9099], ["Al", 0.8758, 0.018, 0.686], ["O", 0.598, 0.2008, 0.7079], ["N", 0.0178, 0.5703, 0.4915], ["O", 0.7125, 0.5932, 0.7586], ["Al", 0.5113, 0.4894, 0.6522], ["Al", 0.7455, 0.165, 0.7655], ["O", 0.2842, 0.3282, 0.7053], ["O", 0.948, 0.3196, 0.967], ["Al", 0.4476, 0.1149, 0.7881], ["N", 0.7497, 0.02, 0.9462], ["N", 0.1914, 0.974, 0.6297], ["Al", 0.81, 0.5052, 0.6732], ["Al", 0.9469, 0.742, 0.695], ["O", 0.9817, 0.0725, 0.8916], ["Al", 0.1459, 0.9312, 0.6846], ["O", 0.604, 0.3708, 0.6217], ["O", 0.4283, 0.0101, 0.6893], ["N", 0.206, 0.5554, 0.7265], ["O", 0.7187, 0.3304, 0.7614], ["Al", 0.3028, 0.6507, 0.5346], ["O", 0.7676, 0.9368, 0.8611], ["O", 0.0246, 0.7152, 0.75], ["O", 0.8844, 0.3934, 0.4546], ["Al", 0.3703, 0.8824, 0.5102], ["Al", 0.0997, 0.7177, 0.6028], ["N", 0.8321, 0.4978, 0.6137], ["O", 0.6192, 0.6287, 0.4584], ["O", 0.25, 0.7283, 0.5851], ["O", 0.0199, 0.4948, 0.8997], ["Al", 0.8126, 0.7798, 0.865], ["Al", 0.4894, 0.7385, 0.5934], ["Al", 0.2715, 0.6015, 0.8289], ["Al", 0.455, 0.16, 0.5057], ["O", 0.7149, 0.8251, 0.4938], ["O", 0.0076, 0.3624, 0.5583], ["Al", 0.7464, 0.4608, 0.7921], ["Al", 0.1866, 0.7092, 0.7454], ["N", 0.5571, 0.7935, 0.7187], ["N", 0.1239, 0.1087, 0.4625], ["Al", 0.1448, 0.0427, 0.8989], ["O", 0.1021, 0.1377, 0.9832], ["O", 0.2616, 0.1842, 0.7775], ["O", 0.8306, 0.7043, 0.554], ["O", 0.8132, 0.7384, 0.654], ["O", 0.9671, 0.1294, 0.6534], ["O", 0.2473, 0.8304, 0.7126], ["Al", 0.4667, 0.3918, 0.8253], ["Al", 0.6208, 0.112, 0.9297], ["O", 0.4577, 0.0716, 0.9247], ["Al", 0.7312, 0.8455, 0.549], ["O", 0.5941, 0.2253, 0.9674], ["O", 0.2311, 0.4806, 0.9534], ["O", 0.9898, 0.9105, 0.6941], ["O", 0.4035, 0.3709, 0.9794], ["Al", 0.9415, 0.1906, 0.8536], ["O", 0.4584, 0.4568, 0.4802], ["O", 0.8583, 0.1312, 0.7261], ["Al", 0.2951, 0.89, 0.8228], ["O", 0.9189, 0.8121, 0.9028], ["O", 0.6623, 0.5622, 0.6739], ["Al", 0.9915, 0.9516, 0.542], ["Al", 0.7641, 0.0459, 0.6013], ["O", 0.0479, 0.586, 0.5748], ["Al", 0.4994, 0.0138, 0.5846], ["O", 0.6103, 0.4829, 0.8244], ["Al", 0.1827, 0.1043, 0.5173], ["O", 0.4729, 0.283, 0.5451], ["Al", 0.7582, 0.3427, 0.6174], ["N", 0.7678, 0.4894, 0.9447], ["O", 0.1806, 0.001, 0.8413], ["Al", 0.3605, 0.472, 0.9154], ["O", 0.6417, 0.7788, 0.8051], ["O", 0.0716, 0.6794, 0.9646], ["O", 0.1964, 0.0828, 0.7009], ["N", 0.4038, 0.9404, 0.7783], ["O", 0.969, 0.9377, 0.4872], ["Al", 0.9292, 0.2433, 0.6937], ["O", 0.4137, 0.3504, 0.8793], ["O", 0.3469, 0.4737, 0.7987], ["Al", 0.9922, 0.4618, 0.6038], ["Al", 0.5906, 0.6451, 0.8357], ["N", 0.3889, 0.9006, 0.4539], ["N", 0.7202, 0.9965, 0.66], ["O", 0.8051, 0.2071, 0.5902], ["O", 0.8184, 0.3389, 0.6723], ["Al", 0.4783, 0.2875, 0.6013], ["O", 0.8736, 0.7225, 0.8155], ["O", 0.0514, 0.3135, 0.7199], ["O", 0.4414, 0.0217, 0.5333], ["Al", 0.5859, 0.6179, 0.7206], ["O", 0.2287, 0.1828, 0.8914], ["Al", 0.3778, 0.9292, 0.9253], ["O", 0.075, 0.2635, 0.8317], ["Al", 0.1324, 0.5863, 0.9246], ["O", 0.1102, 0.5443, 0.8209], ["Al", 0.5659, 0.0869, 0.6722], ["O", 0.2164, 0.2107, 0.6291], ["O", 0.4367, 0.7469, 0.5389], ["O", 0.6304, 0.6481, 0.9809], ["N", 0.2983, 0.2273, 0.495], ["O", 0.8992, 0.4836, 0.8061], ["O", 0.9331, 0.5553, 0.7026], ["N", 0.2231, 0.963, 0.9419], ["O", 0.3853, 0.3945, 0.6289], ["O", 0.648, 0.7563, 0.5911], ["N", 0.2623, 0.4902, 0.5371], ["O", 0.4949, 0.5622, 0.9147], ["Al", 0.7696, 0.74, 0.7733], ["Al", 0.393, 0.1863, 0.8904], ["Al", 0.3997, 0.8824, 0.7217], ["Al", 0.4005, 0.7062, 0.896], ["O", 0.2582, 0.7428, 0.4901], ["Al", 0.3629, 0.3798, 0.5142], ["O", 0.4893, 0.2809, 0.7835], ["Al", 0.5669, 0.3307, 0.7365], ["O", 0.908, 0.8729, 0.9857], ["Al", 0.898, 0.4072, 0.9245], ["Al", 0.0777, 0.48, 0.703], ["O", 0.0642, 0.7205, 0.6557], ["Al", 0.3144, 0.0864, 0.6539], ["Al", 0.9222, 0.2241, 0.5455], ["Al", 0.2678, 0.8888, 0.5891], ["O", 0.4388, 0.6634, 0.8395], ["O", 0.8292, 0.1485, 0.8157], ["Al", 0.0944, 0.1096, 0.6152], ["O", 0.5437, 0.1087, 0.4639], ["O", 0.3625, 0.8592, 0.8736], ["N", 0.4483, 0.7921, 0.9478], ["Al", 0.9896, 0.6219, 0.7961], ["N", 0.4711, 0.1343, 0.624], ["O", 0.8906, 0.3286, 0.8749], ["N", 0.4907, 0.4751, 0.7171], ["O", 0.6906, 0.6756, 0.8795], ["Al", 0.9706, 0.6809, 0.5304], ["Al", 0.1023, 0.4774, 0.5293], ["N", 0.624, 0.0549, 0.7853], ["Al", 0.0154, 0.421, 0.8462], ["O", 0.8055, 0.8184, 0.7273], ["Al", 0.1893, 0.2184, 0.7306], ["Al", 0.3328, 0.4604, 0.74], ["N", 0.2657, 0.6029, 0.8888], ["O", 0.647, 0.9884, 0.5696]]}, "structure_after_r2scan": {"lattice_angstrom": [[10.99, 0.0, 0.0], [0.0, 10.99, 0.0], [0.0, 0.0, 31.187]], "sites_fractional": [["Si", 0.014, 0.9995, 0.4416], ["Si", 0.2219, 0.2063, 0.4415], ["Si", 0.9715, 0.4998, 0.4415], ["Si", 0.2871, 0.775, 0.4363], ["Si", 0.4784, 0.0012, 0.4293], ["Si", 0.8001, 0.2612, 0.4485], ["Si", 0.5214, 0.5146, 0.4397], ["Si", 0.7029, 0.74, 0.4471], ["Ge", 0.1236, 0.3777, 0.4039], ["Si", 0.3605, 0.1299, 0.3897], ["Ge", 0.1221, 0.8621, 0.3975], ["Si", 0.3849, 0.6241, 0.3957], ["Ge", 0.6323, 0.3591, 0.404], ["Si", 0.8832, 0.1202, 0.3992], ["Ge", 0.6215, 0.8768, 0.3955], ["Si", 0.8622, 0.6392, 0.4009], ["Si", 0.0025, 0.2504, 0.3544], ["Ge", 0.2414, 0.9933, 0.3499], ["Si", 0.9933, 0.745, 0.3529], ["Ge", 0.2504, 0.4988, 0.3541], ["Si", 0.5009, 0.2523, 0.353], ["Ge", 0.7541, 0.003, 0.3527], ["Si", 0.5006, 0.7502, 0.3506], ["Ge", 0.7483, 0.4985, 0.355], ["Si", 0.1236, 0.1264, 0.3083], ["Si", 0.3764, 0.3736, 0.3083], ["Si", 0.1236, 0.6264, 0.3083], ["Si", 0.3764, 0.8736, 0.3083], ["Si", 0.6236, 0.1264, 0.3083], ["Si", 0.8764, 0.3736, 0.3083], ["Si", 0.6236, 0.6264, 0.3083], ["Si", 0.8764, 0.8736, 0.3083], ["Si", 0.9986, 0.0014, 0.2653], ["Si", 0.2514, 0.2486, 0.2653], ["Si", 0.9986, 0.5014, 0.2653], ["Si", 0.2514, 0.7486, 0.2653], ["Si", 0.4986, 0.0014, 0.2653], ["Si", 0.7514, 0.2486, 0.2653], ["Si", 0.4986, 0.5014, 0.2653], ["Si", 0.7514, 0.7486, 0.2653], ["Ge", 0.1236, 0.3736, 0.2212], ["Si", 0.3764, 0.1264, 0.2212], ["Ge", 0.1236, 0.8736, 0.2212], ["Si", 0.3764, 0.6264, 0.2212], ["Ge", 0.6236, 0.3736, 0.2212], ["Si", 0.8764, 0.1264, 0.2212], ["Ge", 0.6236, 0.8736, 0.2212], ["Si", 0.8764, 0.6264, 0.2212], ["Si", 0.9986, 0.2486, 0.1762], ["Ge", 0.2514, 0.0014, 0.1762], ["Si", 0.9986, 0.7486, 0.1762], ["Ge", 0.2514, 0.5014, 0.1762], ["Si", 0.4986, 0.2486, 0.1762], ["Ge", 0.7514, 0.0014, 0.1762], ["Si", 0.4986, 0.7486, 0.1762], ["Ge", 0.7514, 0.5014, 0.1762], ["Si", 0.1236, 0.1264, 0.1322], ["Si", 0.3764, 0.3736, 0.1322], ["Si", 0.1236, 0.6264, 0.1322], ["Si", 0.3764, 0.8736, 0.1322], ["Si", 0.6236, 0.1264, 0.1322], ["Si", 0.8764, 0.3736, 0.1322], ["Si", 0.6236, 0.6264, 0.1322], ["Si", 0.8764, 0.8736, 0.1322], ["Si", 0.9994, 0.9989, 0.0898], ["Si", 0.2551, 0.2428, 0.0896], ["Si", 0.9981, 0.5044, 0.0882], ["Si", 0.2521, 0.7484, 0.0876], ["Si", 0.4972, 0.0025, 0.0858], ["Si", 0.7502, 0.249, 0.0891], ["Si", 0.4979, 0.5042, 0.0898], ["Si", 0.7476, 0.75, 0.088], ["Ge", 0.1194, 0.3626, 0.0488], ["Si", 0.3724, 0.1266, 0.0393], ["Ge", 0.1203, 0.871, 0.0446], ["Si", 0.3812, 0.6279, 0.0425], ["Ge", 0.6223, 0.3775, 0.0468], ["Si", 0.8759, 0.1237, 0.0466], ["Ge", 0.6179, 0.8689, 0.0409], ["Si", 0.879, 0.635, 0.0431], ["Si", 0.0082, 0.2331, 0.0028], ["Ge", 0.2108, 0.0178, 0.9959], ["Si", 0.9927, 0.763, 0.9961], ["Ge", 0.2744, 0.4627, 0.0075], ["Si", 0.4922, 0.2714, 0.0002], ["Ge", 0.7739, 0.9803, 0.0002], ["Si", 0.5063, 0.7356, 0.9924], ["Ge", 0.7403, 0.5148, 0.0015], ["Al", 0.2321, 0.3388, 0.6482], ["O", 0.2263, 0.7284, 0.7981], ["N", 0.0373, 0.0968, 0.5557], ["Al", 0.1998, 0.1484, 0.831], ["Al", 0.6855, 0.8132, 0.6815], ["Al", 0.6364, 0.5761, 0.9263], ["O", 0.4547, 0.6057, 0.6263], ["Al", 0.6924, 0.0443, 0.8406], ["O", 0.8468, 0.9316, 0.5709], ["O", 0.0326, 0.7929, 0.5561], ["O", 0.0878, 0.4176, 0.6444], ["Al", 0.5553, 0.877, 0.7761], ["O", 0.6191, 0.1437, 0.874], ["Al", 0.7617, 0.6436, 0.6029], ["O", 0.8183, 0.2108, 0.4984], ["O", 0.227, 0.9434, 0.5359], ["O", 0.3725, 0.1182, 0.8375], ["O", 0.4123, 0.8699, 0.6042], ["Al", 0.8638, 0.9339, 0.9175], ["Al", 0.8611, 0.0011, 0.6861], ["O", 0.5774, 0.1867, 0.7046], ["N", 0.0107, 0.5587, 0.4904], ["O", 0.7027, 0.5714, 0.7567], ["Al", 0.4984, 0.4727, 0.6511], ["Al", 0.7404, 0.1465, 0.7682], ["O", 0.2691, 0.3103, 0.7036], ["O", 0.9427, 0.3108, 0.9665], ["Al", 0.4493, 0.0944, 0.7901], ["N", 0.7363, 0.0113, 0.9451], ["N", 0.178, 0.9572, 0.628], ["Al", 0.7959, 0.4899, 0.672], ["Al", 0.9339, 0.7253, 0.694], ["O", 0.9701, 0.0516, 0.894], ["Al", 0.1315, 0.9119, 0.6828], ["O", 0.5913, 0.3546, 0.6208], ["O", 0.4143, 0.9904, 0.6873], ["N", 0.1946, 0.5396, 0.7244], ["O", 0.7057, 0.3088, 0.7617], ["Al", 0.2912, 0.6395, 0.5314], ["O", 0.7508, 0.9131, 0.8621], ["O", 0.0109, 0.6961, 0.7494], ["O", 0.8766, 0.388, 0.4517], ["Al", 0.3614, 0.8706, 0.5079], ["Al", 0.0873, 0.7042, 0.6014], ["N", 0.8181, 0.4818, 0.6122], ["O", 0.6164, 0.6204, 0.457], ["O", 0.2367, 0.7145, 0.5826], ["O", 0.0067, 0.4825, 0.8989], ["Al", 0.8004, 0.7619, 0.8647], ["Al", 0.4766, 0.7226, 0.5919], ["Al", 0.2592, 0.5854, 0.8288], ["Al", 0.4473, 0.1495, 0.5048], ["O", 0.712, 0.8144, 0.4923], ["O", 0.9967, 0.3489, 0.5569], ["Al", 0.733, 0.441, 0.7918], ["Al", 0.1731, 0.692, 0.7448], ["N", 0.5423, 0.776, 0.7178], ["N", 0.1175, 0.1024, 0.4608], ["Al", 0.1338, 0.0274, 0.8999], ["O", 0.1019, 0.1357, 0.982], ["O", 0.23, 0.1763, 0.7775], ["O", 0.8201, 0.6895, 0.553], ["O", 0.8004, 0.7223, 0.6522], ["O", 0.9515, 0.1123, 0.6524], ["O", 0.2332, 0.8146, 0.7123], ["Al", 0.451, 0.3731, 0.8247], ["Al", 0.6084, 0.1029, 0.9279], ["O", 0.4465, 0.0582, 0.9228], ["Al", 0.7214, 0.8303, 0.5478], ["O", 0.5781, 0.2221, 0.9629], ["O", 0.2167, 0.4709, 0.9537], ["O", 0.9756, 0.8949, 0.6938], ["O", 0.3961, 0.3716, 0.9775], ["Al", 0.9276, 0.1728, 0.8578], ["O", 0.4536, 0.4528, 0.4803], ["O", 0.8445, 0.1151, 0.7259], ["Al", 0.2819, 0.8757, 0.8226], ["O", 0.9109, 0.7886, 0.901], ["O", 0.6484, 0.5471, 0.673], ["Al", 0.9808, 0.939, 0.5398], ["Al", 0.7535, 0.03, 0.6006], ["O", 0.0355, 0.5719, 0.5739], ["Al", 0.4876, 0.9977, 0.5829], ["O", 0.5947, 0.4648, 0.8225], ["Al", 0.1744, 0.0944, 0.5157], ["O", 0.4656, 0.2719, 0.5442], ["Al", 0.7452, 0.3272, 0.6163], ["N", 0.7573, 0.4798, 0.9448], ["O", 0.167, 0.9851, 0.841], ["Al", 0.3492, 0.4578, 0.9169], ["O", 0.6276, 0.7553, 0.8028], ["O", 0.0639, 0.676, 0.9628], ["O", 0.1831, 0.0653, 0.6993], ["N", 0.3939, 0.9263, 0.7781], ["O", 0.962, 0.9305, 0.485], ["Al", 0.9131, 0.227, 0.6928], ["O", 0.3989, 0.336, 0.8788], ["O", 0.3342, 0.4575, 0.7976], ["Al", 0.9791, 0.4475, 0.6026], ["Al", 0.5756, 0.626, 0.8358], ["N", 0.3825, 0.8935, 0.4518], ["N", 0.7066, 0.9793, 0.6592], ["O", 0.7927, 0.1924, 0.5887], ["O", 0.8044, 0.3237, 0.6712], ["Al", 0.4658, 0.2718, 0.6004], ["O", 0.8612, 0.7042, 0.8148], ["O", 0.0358, 0.2988, 0.7174], ["O", 0.4328, 0.0097, 0.5315], ["Al", 0.5724, 0.599, 0.7204], ["O", 0.215, 0.1674, 0.8907], ["Al", 0.368, 0.9151, 0.925], ["O", 0.0575, 0.2476, 0.8342], ["Al", 0.1196, 0.5752, 0.9241], ["O", 0.0979, 0.5264, 0.8204], ["Al", 0.5508, 0.0692, 0.6707], ["O", 0.2029, 0.1938, 0.6275], ["O", 0.4258, 0.7343, 0.5372], ["O", 0.6214, 0.64, 0.9796], ["N", 0.2916, 0.2183, 0.4941], ["O", 0.8859, 0.4652, 0.8055], ["O", 0.922, 0.5418, 0.6992], ["N", 0.215, 0.9507, 0.9426], ["O", 0.3722, 0.3777, 0.6279], ["O", 0.6355, 0.7395, 0.5892], ["N", 0.2523, 0.479, 0.535], ["O", 0.4833, 0.5491, 0.913], ["Al", 0.7583, 0.7183, 0.7725], ["Al", 0.3779, 0.172, 0.8897], ["Al", 0.3851, 0.8673, 0.7217], ["Al", 0.3881, 0.6921, 0.8955], ["O", 0.2511, 0.7345, 0.4872], ["Al", 0.357, 0.3711, 0.5128], ["O", 0.4751, 0.2614, 0.7825], ["Al", 0.5536, 0.3117, 0.7357], ["O", 0.907, 0.8793, 0.9776], ["Al", 0.8856, 0.396, 0.925], ["Al", 0.0654, 0.4644, 0.7014], ["O", 0.0539, 0.7122, 0.6544], ["Al", 0.3, 0.0692, 0.653], ["Al", 0.911, 0.2112, 0.5433], ["Al", 0.2559, 0.8743, 0.5869], ["O", 0.4245, 0.6488, 0.8382], ["O", 0.8214, 0.1271, 0.8177], ["Al", 0.0803, 0.0931, 0.614], ["O", 0.5374, 0.101, 0.4634], ["O", 0.3503, 0.845, 0.8729], ["N", 0.4423, 0.7792, 0.9458], ["Al", 0.9772, 0.6037, 0.7963], ["N", 0.4564, 0.1172, 0.6222], ["O", 0.8742, 0.3137, 0.876], ["N", 0.4771, 0.4567, 0.716], ["O", 0.679, 0.6564, 0.8779], ["Al", 0.9595, 0.6674, 0.529], ["Al", 0.0924, 0.464, 0.5283], ["N", 0.6173, 0.0348, 0.7852], ["Al", 0.0009, 0.4036, 0.8468], ["O", 0.7916, 0.7963, 0.726], ["Al", 0.1721, 0.2017, 0.7288], ["Al", 0.3184, 0.4417, 0.7391], ["N", 0.2535, 0.5879, 0.8882], ["O", 0.6361, 0.9711, 0.5694]]}, "definitions": "The barrier for holes is the channel's valence edge less the insulator's, and that for electrons is the insulator's conduction edge less the channel's. By our own rule, the glass's valence edge passes over one filled level for every 20 anions, which in oxides usually puts it 0.2 to 0.7 eV under the highest, and with nitrogen can put it further. Its conduction edge passes over up to as many empty levels that are spread over fewer than ten atoms.", "notes_on_the_results": {"why_null": "On silicon, melts by this potential put the conduction edges of Al₂O₃, AlN and ZrO₂ 0.9 to 1.7 eV below those from internal photoemission. Si₃Ge wasn't compared, but its faces are mostly silicon, so its barriers are left null too where the cations are mostly Al or mostly Zr."}, "run_times": ["r²SCAN and HSE06 on the channel's crystal in our DFT code (8 atoms): 120 s on 16 vCPUs (Intel Xeon).", "melt, quench and vibrations of the glass with PET-MAD, 6 runs (130 atoms): 1,934 to 3,005 s each on 4 vCPUs (AMD EPYC).", "r²SCAN relaxation of the glass in our DFT code, 6 runs (130 atoms): 76 to 394 s each on 16 vCPUs (AMD EPYC, Intel Xeon).", "levels of the glass in our DFT code, once with HSE06 and twice with dielectric-dependent PBE0, 6 runs (130 atoms): 138 to 437 s each on 16 vCPUs (AMD EPYC, Intel Xeon).", "melt and quench of the insulator on the channel with PET-MAD, 10 runs (249 atoms): 791 to 1,644 s each on 16 vCPUs (AMD EPYC, Intel Xeon).", "r²SCAN relaxation of the stack in our DFT code, 10 runs (249 atoms): 102 to 344 s each on 16 vCPUs (AMD EPYC, Intel Xeon)."]}